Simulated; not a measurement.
{"formula": "Zr2CTe", "space_group": "R3m", "property": "electric field gradients and quadrupole couplings", "method": {"name": "r²SCAN", "program": "dft", "known_error": "In our tests on 74 crystals, 83 quadrupole couplings of various elements lay typically 10% from the measured ones, and within 25% four times in five, though small ones can be far off."}, "notes": ["The gradients are for atoms at rest. Vzz is the tensor's principal value of largest size. A coupling is the size of eQVzz/h, for the isotope's tabulated quadrupole moment Q (Stone, IAEA, INDC(NDS)-0833, 2021). A site's number counts its element's sites in the structure's order.", "Spin–orbit coupling is left out, which can move the gradients at and beside Te. In our tests it moved some heavy elements' by next to nothing, and Bi's in Bi₂Se₃ by over half."], "caution": "Some of these results are doubtful; see the notes after them.", "structure": {"cell": {"a": 3.547, "c": 20.045}, "sites": [["Zr", "3a", 0, 0, 0], ["Zr", "3a", 0, 0, 0.2146], ["C", "3a", 0, 0, 0.6037], ["Te", "3a", 0, 0, 0.7728]], "relaxed_in": "r²SCAN", "starting_structure": "a calculated one from the Alexandria database"}, "values": {"sites": {"Zr1": {"Vzz_1e21_V_per_m2": 3.24, "asymmetry": 0.0, "Vzz_axis": "along c", "isotope": "91Zr", "quadrupole_coupling_size_MHz": 13.8, "highest_NQR_line_MHz": 4.13}, "Zr2": {"Vzz_1e21_V_per_m2": 4.45, "asymmetry": 0.0, "Vzz_axis": "along c", "isotope": "91Zr", "quadrupole_coupling_size_MHz": 18.9, "highest_NQR_line_MHz": 5.68}, "C": {"Vzz_1e21_V_per_m2": 0.05, "asymmetry": 0.0}, "Te": {"Vzz_1e21_V_per_m2": 9.28, "asymmetry": 0.0}}}, "ground_state": {"method": "r²SCAN", "program": "dft", "energy_above_hull_meV_per_atom": 19, "magnetic_order": "none"}, "notes_on_the_results": {"notes": ["At C and Te, a coarser mesh of k-points may change the gradient by up to a quarter, or by 0.04 × 10²¹ V/m² where it is small.", "The remaining notes are on the crystal's structure and ground state.", "The crystal lies 19 meV per atom above another structure of this formula, one built by analogy with a form of Zr₂CS, in space group P6_3/mmc."]}, "run_times": {"this_property": ["r²SCAN single point with electric field gradients (4 atoms, 16,384 k-points): 21 s on 16 vCPUs (AMD EPYC).", "r²SCAN single point with electric field gradients (4 atoms, 5,776 k-points): 39 s on 4 vCPUs (AMD EPYC).", "Together these used 8.2 vCPU-minutes."]}}